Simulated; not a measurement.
{"formula": "La2SiTe", "space_group": "R-3m", "property": "optical response and colour of a metal", "method": {"name": "r²SCAN+rVV10", "program": "dft", "known_error": "In our tests on 21 metals, its reflectance near 633 nm missed the measured one by 4 percentage points in the median, but by 19 to 28 in copper, TiN and AuAl₂, and in an earlier test by 38 in VN."}, "notes": ["The spectrum is that of independent particles, without local fields or spin–orbit coupling. The free electrons' damping isn't calculated, but taken as 0.1 eV. The transitions between bands are smeared by 0.1 eV, and their lifetimes, which would smooth peaks and dips, are left out.", "A reflectance is a flat surface's at normal incidence, and the colour is that of its mirror reflection in daylight. They and ε are means over polarisations. The film is free-standing and has that mean ε, and the sunlight is AM1.5G. The sphere is far smaller than the wavelength, and a value for a range is a mean over photon energy. The dip is the lowest clear local minimum from 390 to 750 nm, and its place is only rough.", "r²SCAN+rVV10 misplaces the f levels of La, so the transitions from or to them are unreliable."], "caution": "Some of these results are doubtful; see the notes after them.", "values": {"unscreened_plasma_energy_of_free_electrons_eV": null, "polarisation_of_plasmon_and_onset": "none, as they are those of the mean ε", "lowest_plasmon_eV": null, "interband_onset_eV": null, "reflectance_percent": {"450 nm": 36, "550 nm": 33, "633 nm": 29, "650 nm": 30}, "permittivity_at_633_nm": {"ε1": 6.3, "ε2": 6.7}, "dip_in_reflectance": {"wavelength_nm": 630, "reflectance_percent": 29}, "interband_ε2": {"0.5 eV": 18, "0.75 eV": 14, "1 eV": 13, "1.25 eV": 13, "1.5 eV": 11, "2 eV": 6.7, "3 eV": 9.9, "5 eV": 8.9}, "colour_CIELAB": {"L*": 64, "a*": -3, "b*": -5, "C*": 5}, "sunlight_absorbed_by_an_opaque_piece_percent": 63, "daylight_through_a_10_nm_film_percent": 45, "width_of_hyperbolic_range_eV": 0.0, "absorption_of_a_small_sphere_in_water_um2_per_um3": {"400 to 700 nm": 13, "700 to 1350 nm": 6.8}, "mean_interband_ε2_from_800_to_2500_nm": 13}, "structure": {"cell": {"a": 4.473, "c": 22.455}, "sites": [["La", "6c", 0, 0, 0.2587], ["Si", "3a", 0, 0, 0], ["Te", "3b", 0, 0, 0.5]], "relaxed_in": "r²SCAN+rVV10", "starting_structure": "a calculated one from the Alexandria database"}, "ground_state": {"method": "r²SCAN+rVV10", "program": "dft", "energy_above_hull_meV_per_atom": 28, "magnetic_order": "none"}, "notes_on_the_results": {"notes": ["In this method it is a semimetal, whose few free carriers depend on how the Fermi level is smeared. Their plasma energy comes out about 1.0 eV (1.0 across c and 0.8 along c), which is too rough to count as a value, and the plasmon gets none either.", "Up to 8 eV, the mean ε₂ of the transitions between bands has local peaks of 10 at 2.9 eV and 9.6 at 4.6 eV. It is already over 1 at 0.3 eV, the lowest energy that is looked at, so no onset is given.", "At 633 nm, depending on the polarisation, it reflects 26% across c and 35% along c, a contrast of 9 points.", "Between 0.5 and 5 eV, a small sphere of it in water absorbs with its most prominent peak at 3.36 eV, where its cross-section for each volume is 29 μm² per μm³ and ε is 1.3 + 6.4i for the polarisation that absorbs most. By 5 eV that cross-section has risen further, to 49. The sphere's plasmon needs ε₁ near −3.5 and a small ε₂.", "From 5.26 eV to 5.83 eV, ε₁ is negative for one polarisation and positive for another, and that is the widest of several such stretches. But to count as hyperbolic it has to be larger in size than ε₂ in both, and no such range is 0.05 eV wide. Within that stretch it comes nearest at 5.39 eV, where ε is 1.2 + 6.3i across c and −1.4 + 7.4i along c.", "The remaining notes are on the crystal's structure and ground state.", "The ground state's bands, in r²SCAN+rVV10, touch or overlap only slightly, and that functional can close a real gap."]}, "run_times": {"this_property": ["r²SCAN+rVV10 single point with independent-particle optics (4 atoms, 500 k-points, 82 bands, k·p interpolation between the k-points): 52 s on 4 vCPUs (AMD EPYC)."]}}